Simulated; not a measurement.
{"guest": "F", "face": "NiSi₂(111)", "about": "F on the face and between the atoms under it. That bears on whether it gathers at the face of a growing film of NiSi2, or is buried in it. The face was cut from the crystal with a = 5.44 Å, with Si outermost.", "coverage": "3 F atoms in the cell, or 5.9 on each nm². One goes under the face while the others stay on their sites.", "method": "Plane-wave PAW DFT in VASP 6.6.1, with its usual datasets at 450 eV. rev-vdW-DF2 made the structures, from the proposals of the learned potential PET-MAD. RPBE, BEEF-vdW and r²SCAN+rVV10 are single points on those, with all lengths scaled to each one's own lattice. The face is an ideal one, in a small cell with no other defect, and energies are electronic unless they say otherwise. The slab is Ni16Si32, 10.9 Å thick with its lowest 16 atoms held, in a cell of 0.51 nm² by 24.5 Å. Its k-mesh is 3×3 for structures and 5×5 for energies, which are extrapolated from a Gaussian smearing of 0.2 eV, and have a dipole correction. The slab's runs have no spin, and each state was tested for a magnet from one start in rev-vdW-DF2. Against rev-vdW-DF2's, lengths are +0.8% in RPBE, +0.3% in BEEF-vdW, -1.0% in r²SCAN+rVV10. A depth is measured from the surface that a ball of radius 4 Å traces as it rolls over the film's nuclei. An atom is on the face where that is negative, shallow down to 2.58 Å, and deep from there to 5.16 Å.", "search": "PET-MAD relaxed 64 layers on the lone atom's sites, and DFT 1 of them. The layer is the lowest whose atoms all stay apart and on the face. The atom that goes under is PET-MAD's most weakly bound, among those whose removal moves no other by over 0.9 Å, if there are any. PET-MAD relaxed 370 starts of that atom, on the face and under it, and found 22 minima that leave the other atoms on their sites. DFT relaxed the lowest few of each zone, and also started in up to three shallow holes where PET-MAD has no minimum. A zone's state is the lowest that ended there. Any structure in which whole planes of the film had slid was set aside, even if lower, since these values are for the unfaulted film. PET-MAD then tried 96 bands between near minima, and 48 pushes of the atom. A top is the highest saddle that DFT converged on the lowest route that was found between two states, and was followed down on both sides. A route may begin at any site on the face whose depth is less than −0.8 Å, since moves along the face are taken to be easier. A lower state or route may exist, and a hop this near the face needn't have the bulk's barrier. Last, as a test, each buried state with a film atom over 0.6 Å off its clean site was shaken at random, by about 0.08 Å an atom, and relaxed again. One such shake can miss an unstable state.", "known_errors": ["Our check against measurements, mostly quoted ones, had only lone atoms in pure metals, with no halogen and only two on a lattice site. It added the interstitials' zero-point energies. For the deepest H's energy against the enthalpy of solution in the bulk, in 14 cases (H), rev-vdW-DF2 was off by a mean 0.11 eV (24% of their mean size), and by 21% in the changes between them, which met our mark. The first figure is 42% in RPBE, 52% in BEEF-vdW and 23% in r²SCAN+rVV10. For the face's state against the deepest, beside the enthalpy of segregation, in 15 cases (C, S, Si and H), rev-vdW-DF2 was off by a mean 0.29 eV (23% of their mean size), and by 56% in the changes between them, which missed our mark. The first figure is 25% in RPBE, 25% in BEEF-vdW and 30% in r²SCAN+rVV10. Those on a lattice site were off by 0.70 eV (50%) and 0.75 eV (79%), against measurements that we had marked beforehand as weak.", "For the barriers against measured ones, most of which are of diffusion in the bulk and were set beside the inner hop's, in 15 cases (C, H, N and O), rev-vdW-DF2 was off by a mean 0.24 eV (18% of their mean size), and by 34% in the changes between them, which missed our mark. The first figure is 17% in RPBE, 19% in BEEF-vdW and 19% in r²SCAN+rVV10.", "In random samples, the differences between a case's states and tops moved by a mean 0.01 eV (1% of their mean size) and at most 0.10 eV, in 174 cases, with two more k-points each way in rev-vdW-DF2. Lone atoms' formation energies then moved by a mean 0.01 eV (1% of their mean size) and at most 0.14 eV, in 171 cases. The Bader charges' grid wasn't tested.", "Our DFT code, a second code with its own datasets, differed on the energies between states and tops by a mean 0.02 eV (1% of their mean size) and at most 0.14 eV, in 122 cases, and in r²SCAN+rVV10 by a mean 0.02 eV (1% of their mean size) and at most 0.15 eV, in 122 cases. It didn't repeat the formation energies.", "On lattice sites, a larger slab moved those differences in rev-vdW-DF2 by a mean 0.11 eV (13% of their mean size) and at most 0.53 eV, in 18 cases, and the formation energies by a mean 0.09 eV (5% of their mean size) and at most 0.59 eV, in 20 cases.", "Between the atoms, a larger slab moved those differences in rev-vdW-DF2 by a mean 0.08 eV (4% of their mean size) and at most 0.37 eV, in 9 cases, and the formation energies by a mean 0.05 eV (4% of their mean size) and at most 0.20 eV, in 9 cases.", "With three times the starts, on the same potential, 1 of 119 states and 1 of 15 tops were new or over 0.05 eV lower."], "states": {"on the face": {"mean_formation_energy_eV": {"from": "HF less ½ H2, in the gas", "rev-vdW-DF2": -1.35, "RPBE": -1.16, "BEEF-vdW": -1.35, "r²SCAN+rVV10": -1.51, "range": "0.35 eV, 26% of their mean size", "signs": "agree"}, "in_rev-vdW-DF2": {"depth_Å": -1.62, "height_over_the_clean_face's_outermost_atoms_Å": 1.76, "nearest_neighbours_Å": {"Si": [1.62]}, "nearest_other_guest_Å": 3.82, "bader_charge_e": -0.82, "largest_move_of_a_film_atom_Å": 0.14, "strain_energy_of_the_film_without_its_guests_on_the_structures_mesh_eV": 0.25, "wavenumbers_cm-1": "23i 77 624", "it_and_its_neighbours_Å": "F 0.00 0.00 1.76; Si 0.02 0.01 0.14; F -1.91 -3.31 1.76; F -3.82 0.00 1.76"}}, "shallow": {"energy_over_that_on_the_face_eV": {"rev-vdW-DF2": 3.11, "RPBE": 3.32, "BEEF-vdW": 3.23, "r²SCAN+rVV10": 3.42, "range": "0.31 eV, 9% of their mean size", "signs": "agree"}, "in_rev-vdW-DF2": {"depth_Å": 1.93, "height_over_the_clean_face's_outermost_atoms_Å": -2.37, "nearest_neighbours_Å": {"Si": [1.77, 1.96], "Ni": [2.04]}, "nearest_other_guest_Å": 4.71, "bader_charge_e": -0.94, "largest_move_of_a_film_atom_Å": 0.91, "strain_energy_of_the_film_without_its_guests_on_the_structures_mesh_eV": 2.28, "wavenumbers_cm-1": "123 291 416", "it_and_its_neighbours_Å": "F 0.00 0.00 -2.37; Si 1.57 -0.77 -2.66; Si -0.57 0.50 -0.56; Ni -0.94 0.66 -4.06; F -2.60 1.75 1.84; F -0.77 -1.84 1.90"}}, "deep": {"energy_over_that_on_the_face_eV": {"rev-vdW-DF2": 3.23, "RPBE": 3.65, "BEEF-vdW": 3.45, "r²SCAN+rVV10": 3.82, "range": "0.59 eV, 17% of their mean size", "signs": "agree"}, "in_rev-vdW-DF2": {"depth_Å": 5.0, "height_over_the_clean_face's_outermost_atoms_Å": -5.46, "nearest_neighbours_Å": {"Si": [2.3, 2.33, 2.35, 2.35, 2.41, 2.41, 2.42, 2.5], "Ni": [2.73, 2.73, 2.74]}, "nearest_other_guest_Å": 7.61, "bader_charge_e": -0.9, "largest_move_of_a_film_atom_Å": 0.19, "strain_energy_of_the_film_without_its_guests_on_the_structures_mesh_eV": 0.24, "wavenumbers_cm-1": "166 187 205", "it_and_its_neighbours_Å": "F 0.00 0.00 -5.46; Si -0.01 -0.01 -7.76; Si 1.93 1.11 -6.15; Si -1.95 1.11 -6.15; Si -0.01 -2.24 -6.15; Si 1.93 -1.12 -4.56; Si 0.00 2.23 -4.56; Si -1.95 -1.12 -4.56; Si 0.00 0.00 -2.96; Ni -0.01 2.26 -6.99; Ni 1.95 -1.14 -6.99; Ni -1.97 -1.14 -6.99; F 0.03 2.24 1.82; F 1.95 -1.09 1.82"}}}, "barriers": {"rates": "By transition-state theory for one atom, at kT/h over the highest in free energy of the top and the two states, with no tunnelling or count of equivalent paths. Only that atom vibrates, harmonically and as in rev-vdW-DF2, with modes under 50 cm⁻¹ raised to that. At a top it has the two modes across its own motion.", "°C": [200, 300, 400], "from the face to the shallow state": {"route": "PET-MAD's route has 6 saddles, of which DFT tried the highest 3. DFT tried the tops of 2 routes.", "inward": {"barrier_eV": {"rev-vdW-DF2": 3.86, "RPBE": 4.2, "BEEF-vdW": 4.03, "r²SCAN+rVV10": 4.53, "range": "0.67 eV, 16% of their mean size"}, "rev-vdW-DF2_zero_point_change_to_the_top_eV": 0.0, "rev-vdW-DF2_prefactor_at_300_°C_per_s": "6.0e+11", "log10_rate_constant_per_s": {"rev-vdW-DF2": [-29.3, -22.2, -17.1], "RPBE": [-32.9, -25.1, -19.6], "BEEF-vdW": [-31.1, -23.6, -18.3], "r²SCAN+rVV10": [-36.5, -28.0, -22.1], "range": [7.2, 5.8, 5.0]}}, "outward": {"barrier_eV": {"rev-vdW-DF2": 0.76, "RPBE": 0.87, "BEEF-vdW": 0.79, "r²SCAN+rVV10": 1.11, "range": "0.35 eV, 40% of their mean size"}, "rev-vdW-DF2_zero_point_change_to_the_top_eV": -0.01, "rev-vdW-DF2_prefactor_at_300_°C_per_s": "3.3e+12", "log10_rate_constant_per_s": {"rev-vdW-DF2": [4.5, 5.9, 6.9], "RPBE": [3.3, 4.9, 6.0], "BEEF-vdW": [4.2, 5.6, 6.7], "r²SCAN+rVV10": [0.7, 2.8, 4.3], "range": [3.8, 3.1, 2.6]}}, "top_in_rev-vdW-DF2": {"depth_Å": 1.38, "height_over_the_clean_face's_outermost_atoms_Å": -1.55, "nearest_neighbours_Å": {"Si": [1.74]}, "nearest_other_guest_Å": 4.07, "bader_charge_e": -0.93, "largest_move_of_a_film_atom_Å": 0.95, "strain_energy_of_the_film_without_its_guests_on_the_structures_mesh_eV": 1.86, "wavenumbers_cm-1": "274 426", "it_and_its_neighbours_Å": "F 0.00 0.00 -1.55; Si -1.68 -0.47 -1.56; F 2.55 -2.55 1.89; F 0.50 1.56 2.17"}, "minima_on_its_two_sides_in_rev-vdW-DF2": {"outer": {"is": "with a further guest on another site", "depth_Å": -1.47, "eV_against_the_top_on_the_structures_mesh": -3.3}, "inner": {"is": "shallow", "depth_Å": 2.04, "eV_against_the_top_on_the_structures_mesh": -0.6}}}, "from the shallow state to the deep state": {"route": "PET-MAD's route has 10 saddles, of which DFT tried the highest 4. DFT tried the tops of 2 routes.", "inward": {"barrier_eV": {"rev-vdW-DF2": 0.9, "RPBE": 0.93, "BEEF-vdW": 0.92, "r²SCAN+rVV10": 1.16, "range": "0.26 eV, 27% of their mean size"}, "rev-vdW-DF2_zero_point_change_to_the_top_eV": -0.01, "rev-vdW-DF2_prefactor_at_300_°C_per_s": "3.2e+12", "log10_rate_constant_per_s": {"rev-vdW-DF2": [3.0, 4.6, 5.8], "RPBE": [2.7, 4.4, 5.6], "BEEF-vdW": [2.8, 4.5, 5.7], "r²SCAN+rVV10": [0.2, 2.4, 3.9], "range": [2.8, 2.2, 1.9]}}, "outward": {"barrier_eV": {"rev-vdW-DF2": 0.77, "RPBE": 0.6, "BEEF-vdW": 0.71, "r²SCAN+rVV10": 0.75, "range": "0.17 eV, 24% of their mean size"}, "rev-vdW-DF2_zero_point_change_to_the_top_eV": 0.01, "rev-vdW-DF2_prefactor_at_300_°C_per_s": "1.8e+12", "log10_rate_constant_per_s": {"rev-vdW-DF2": [3.9, 5.4, 6.4], "RPBE": [5.8, 6.9, 7.7], "BEEF-vdW": [4.6, 6.0, 6.9], "r²SCAN+rVV10": [4.1, 5.5, 6.5], "range": [1.9, 1.5, 1.3]}}, "top_in_rev-vdW-DF2": {"depth_Å": 3.88, "height_over_the_clean_face's_outermost_atoms_Å": -4.28, "nearest_neighbours_Å": {"Si": [1.77, 1.94], "Ni": [2.15]}, "nearest_other_guest_Å": 6.89, "bader_charge_e": -0.97, "largest_move_of_a_film_atom_Å": 0.56, "strain_energy_of_the_film_without_its_guests_on_the_structures_mesh_eV": 2.43, "wavenumbers_cm-1": "288 423", "it_and_its_neighbours_Å": "F 0.00 0.00 -4.28; Si -0.73 1.54 -4.75; Si -0.61 -1.06 -2.77; Ni 2.07 0.18 -3.72; F -2.15 -2.09 1.92; F 3.54 1.27 1.87"}, "minima_on_its_two_sides_in_rev-vdW-DF2": {"outer": {"is": "deep", "depth_Å": 3.37, "eV_against_the_top_on_the_structures_mesh": -0.05}, "inner": {"is": "deep", "depth_Å": 4.89, "eV_against_the_top_on_the_structures_mesh": -0.87}}}}, "doubts": ["Some of these results are doubtful; see the notes after them."], "notes_on_the_results": {"doubts": ["The top before the shallow state has a whole plane of the film shifted sideways by 0.3 Å, so its energy may depend on the slab's size.", "The top before the deep state has a whole plane of the film shifted sideways by 0.3 Å, so its energy may depend on the slab's size."]}, "run_times": ["rev-vdW-DF2 single points on a crystal at several volumes in VASP (3 atoms): 471 s on 16 vCPUs (AMD EPYC).", "RPBE single points on a crystal at several volumes in VASP (3 atoms): 51 s on 16 vCPUs (AMD EPYC).", "BEEF-vdW single points on a crystal at several volumes in VASP (3 atoms): 430 s on 16 vCPUs (AMD EPYC).", "r²SCAN+rVV10 single points on a crystal at several volumes in VASP (3 atoms): 172 s on 16 vCPUs (AMD EPYC).", "a search with the learned potential PET-MAD, 9 runs (48 to 51 atoms): 17 to 10,298 s each on 16 vCPUs (AMD EPYC, Intel Xeon).", "rev-vdW-DF2 relaxation of a slab in VASP, with the learned potential PET-MAD choosing the steps, 18 runs (48 to 51 atoms): 197 to 4,497 s each on 16 vCPUs (AMD EPYC, Intel Xeon).", "rev-vdW-DF2 single point on a slab in VASP, with Bader's charges by critic2, 10 runs (48 to 51 atoms): 316 to 623 s each on 16 vCPUs (AMD EPYC, Intel Xeon).", "RPBE, BEEF-vdW and r²SCAN+rVV10 single points on a slab in VASP, 6 runs (48 to 51 atoms): 1,618 to 2,568 s each on 16 vCPUs (AMD EPYC, Intel Xeon).", "rev-vdW-DF2 test for spin in VASP (48 atoms): 600 s on 16 vCPUs (AMD EPYC).", "rev-vdW-DF2 test for spin, force constants of a guest, and single point without it in VASP, 6 runs (51 atoms): 836 to 1,737 s each on 16 vCPUs (AMD EPYC, Intel Xeon).", "rev-vdW-DF2 search for a saddle in VASP, with the learned potential PET-MAD choosing the steps, 11 runs (51 atoms): 411 to 1,470 s each on 16 vCPUs (AMD EPYC, Intel Xeon).", "rev-vdW-DF2 band between two minima in VASP, with the learned potential PET-MAD choosing the steps, 3 runs (51 atoms): 591 to 7,529 s each on 32 vCPUs (AMD EPYC).", "rev-vdW-DF2 relaxations from a saddle's two sides in VASP, with the learned potential PET-MAD choosing the steps, 3 runs (51 atoms): 2,145 to 2,547 s each on 16 vCPUs (AMD EPYC).", "rev-vdW-DF2 relaxation of a molecule, and its single points in four functionals, in VASP, 2 runs (2 atoms): 132 to 278 s each on 16 vCPUs (AMD EPYC, Intel Xeon)."]}